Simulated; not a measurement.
{"material": "amorphous Tb₁O₁.₂₉N₀.₁₄ on Si₃Ge", "family": "amorphous insulators on silicon, germanium and other cubic channels", "design": {"channel": "Si3Ge", "host": "Tb", "guest": null, "share": 0.5, "nitrogen": 0.1}, "what": "one periodic stack of amorphous Tb₁O₁.₂₉N₀.₁₄ and Si₃Ge(001), with two interfaces", "formula": "Tb46Ge24N8O73Si64", "method": "A stack is periodic, with two abrupt interfaces on Si₃Ge(001), and has no native oxide, interlayer, hydrogen or fixed charge. The insulator has just enough extra anions to take the electrons of the faces' cut bonds. The channel is an unstrained, ordered cell of eight atoms, and not a random alloy. The insulator was melted and quenched between the faces by the learned potential PET-MAD, with every mass set to 25 u, under restraints that keep the channel whole, its back bonds free of anions, the anions apart and the film unpolarised. Then r²SCAN relaxed it for up to about eight steps at one k-point, with the channel's inner planes held, and lined up the two sides by the potentials at their atoms. The insulator's edges are medians over 6 cells of the glass alone, which PET-MAD quenched and r²SCAN relaxed. They are from PBE0 with 1/ε∞ of exact exchange, in one snapshot of PET-MAD's zero-point and 300 K vibrations. The channel's edges are HSE06's at r²SCAN's lattice, with the valence edge raised as spin–orbit coupling raises r²SCAN's. The code is our DFT code, but for the channel's lattice and spin–orbit shift and the glass's ε∞, which are VASP's.", "check_against_measurements": {"summary": "This method failed its check, against internal photoemission from one group on 12 channels and photoemission from seven groups on silicon. Between channels, a change in the insulator's conduction edge over the channel's valence edge was 0.68 eV off (root mean square), where 0.5 was allowed and predicting no change gives 0.70. A change of insulator was 0.69 eV off for electrons, against 0.64, and 0.87 for holes, against 0.92. Without silica, both were about twice as far off as predicting no change. Against internal photoemission, the conduction edges of insulators other than silica lay 0.5 eV too low on silicon, on average, and 0.5 eV too high on germanium. Barriers for holes were 0.7 eV too high on average, and Al₂O₃'s and HfO₂'s on silicon 0.9 to 2.3 eV too high. Nine of the alloy channels weren't compared, SiGe among them. The channel's gap, which the barrier for electrons subtracts, is unchecked, as are the density, the permittivity and the bonds.", "properties": {}}, "known_limit": "Where our DFT code holds a lanthanide's 4f shell in the core, it uses pslibrary's PAW files with an added f projector. That projector was set by agreement with VASP, so a repeat in VASP isn't wholly independent.", "caveats": ["The potential feels no long-range field, and it sets where the ions near the interface end up, and so the interface's dipole. Melting eight pairs again in r²SCAN moved their mean barriers by up to 0.7 eV, and the standard errors leave that out.", "A stack has a gap if r²SCAN gives it over 0.3 eV at its one k-point. The others are averaged in, and the mean is unsound if they are the majority.", "The learned potential treated Tb as Y. DFT has Tb with its 4f shell in the core, so the edges leave out any 4f levels.", "By our own rule, a cell is partly crystallised if its cations' strongest Bragg peak is over half a perfect crystal's. Glassy ones have 0.15 to 0.4 of it, and some lie between.", "The hybrid's gaps of these glasses can miss those of real films by about 2 eV either way. Silica's is 9.9 eV against a measured 8.9 (Afanas'ev and Stesmans, 2000)."], "this_stack": {"electron_barrier_ev": 2.094, "hole_barrier_ev": 1.123, "r2scan_gap_at_one_k_point_ev": 0.114}, "mean_of_all_stacks": {"electron_barrier_ev": 1.836, "hole_barrier_ev": 1.381, "percent_with_a_gap": 80.0}, "partly_crystallised": false, "strongest_bragg_peak_of_the_cations": 0.273, "mean_atom_of_the_channel_faces": {"bonds_to_insulator_anions": 1.875, "bonds_to_insulator_cations": 0.0, "bonds_along_the_face": 0.125, "share_with_under_four_bonds": 0.0}, "largest_force_left_ev_angstrom": 0.399, "quench_ps": 13.8, "structure_from_learned_potential": {"lattice_angstrom": [[10.99, 0.0, 0.0], [0.0, 10.99, 0.0], [0.0, 0.0, 31.837]], "sites_fractional": [["Si", 0.9708, 0.9869, 0.4392], ["Si", 0.2887, 0.2726, 0.4351], ["Si", 0.0221, 0.5553, 0.4482], ["Si", 0.2449, 0.7269, 0.434], ["Si", 0.5241, 0.0321, 0.4372], ["Si", 0.7297, 0.2266, 0.4338], ["Si", 0.4822, 0.4806, 0.4326], ["Si", 0.7866, 0.7728, 0.4393], ["Ge", 0.1239, 0.3812, 0.3955], ["Si", 0.3881, 0.133, 0.3896], ["Ge", 0.1268, 0.8796, 0.3948], ["Si", 0.3792, 0.6232, 0.3891], ["Ge", 0.6248, 0.3709, 0.3903], ["Si", 0.8742, 0.1223, 0.3907], ["Ge", 0.6257, 0.8707, 0.3968], ["Si", 0.8897, 0.6352, 0.3937], ["Si", 0.0014, 0.2507, 0.3481], ["Ge", 0.2535, 0.0038, 0.3475], ["Si", 0.0049, 0.7548, 0.3471], ["Ge", 0.2499, 0.4998, 0.3462], ["Si", 0.5034, 0.2526, 0.3439], ["Ge", 0.7466, 0.9969, 0.347], ["Si", 0.5021, 0.7522, 0.3475], ["Ge", 0.758, 0.5055, 0.3486], ["Si", 0.1236, 0.1264, 0.3021], ["Si", 0.3764, 0.3736, 0.3021], ["Si", 0.1236, 0.6264, 0.3021], ["Si", 0.3764, 0.8736, 0.3021], ["Si", 0.6236, 0.1264, 0.3021], ["Si", 0.8764, 0.3736, 0.3021], ["Si", 0.6236, 0.6264, 0.3021], ["Si", 0.8764, 0.8736, 0.3021], ["Si", 0.9986, 0.0014, 0.2599], ["Si", 0.2514, 0.2486, 0.2599], ["Si", 0.9986, 0.5014, 0.2599], ["Si", 0.2514, 0.7486, 0.2599], ["Si", 0.4986, 0.0014, 0.2599], ["Si", 0.7514, 0.2486, 0.2599], ["Si", 0.4986, 0.5014, 0.2599], ["Si", 0.7514, 0.7486, 0.2599], ["Ge", 0.1236, 0.3736, 0.2167], ["Si", 0.3764, 0.1264, 0.2167], ["Ge", 0.1236, 0.8736, 0.2167], ["Si", 0.3764, 0.6264, 0.2167], ["Ge", 0.6236, 0.3736, 0.2167], ["Si", 0.8764, 0.1264, 0.2167], ["Ge", 0.6236, 0.8736, 0.2167], ["Si", 0.8764, 0.6264, 0.2167], ["Si", 0.9986, 0.2486, 0.1726], ["Ge", 0.2514, 0.0014, 0.1726], ["Si", 0.9986, 0.7486, 0.1726], ["Ge", 0.2514, 0.5014, 0.1726], ["Si", 0.4986, 0.2486, 0.1726], ["Ge", 0.7514, 0.0014, 0.1726], ["Si", 0.4986, 0.7486, 0.1726], ["Ge", 0.7514, 0.5014, 0.1726], ["Si", 0.1236, 0.1264, 0.1295], ["Si", 0.3764, 0.3736, 0.1295], ["Si", 0.1236, 0.6264, 0.1295], ["Si", 0.3764, 0.8736, 0.1295], ["Si", 0.6236, 0.1264, 0.1295], ["Si", 0.8764, 0.3736, 0.1295], ["Si", 0.6236, 0.6264, 0.1295], ["Si", 0.8764, 0.8736, 0.1295], ["Si", 0.9989, 0.999, 0.0854], ["Si", 0.2519, 0.2508, 0.0868], ["Si", 0.9935, 0.5016, 0.0882], ["Si", 0.252, 0.7506, 0.086], ["Si", 0.4922, 0.0047, 0.087], ["Si", 0.7516, 0.2529, 0.0882], ["Si", 0.4952, 0.503, 0.0863], ["Si", 0.7509, 0.7512, 0.0866], ["Ge", 0.1197, 0.3759, 0.046], ["Si", 0.3819, 0.1382, 0.0413], ["Ge", 0.118, 0.8624, 0.0402], ["Si", 0.377, 0.6305, 0.0413], ["Ge", 0.6244, 0.376, 0.0455], ["Si", 0.8808, 0.1388, 0.0449], ["Ge", 0.6102, 0.8695, 0.0457], ["Si", 0.8819, 0.6321, 0.0434], ["Si", 0.0229, 0.2382, 0.9979], ["Ge", 0.2386, 0.014, 0.002], ["Si", 0.035, 0.6972, 0.9941], ["Ge", 0.2012, 0.5451, 0.0068], ["Si", 0.5286, 0.2438, 0.9965], ["Ge", 0.7282, 0.0219, 0.0103], ["Si", 0.52, 0.73, 0.9946], ["Ge", 0.7378, 0.5197, 0.0018], ["Tb", 0.945, 0.7947, 0.8769], ["N", 0.9539, 0.4868, 0.4888], ["O", 0.8368, 0.0285, 0.5557], ["N", 0.5192, 0.1968, 0.7064], ["O", 0.2124, 0.4755, 0.9567], ["N", 0.5135, 0.6612, 0.6425], ["Tb", 0.0171, 0.7512, 0.6237], ["Tb", 0.1762, 0.4479, 0.7347], ["O", 0.6229, 0.1325, 0.9849], ["Tb", 0.2162, 0.2817, 0.8307], ["Tb", 0.5905, 0.0718, 0.5366], ["O", 0.0036, 0.2753, 0.609], ["O", 0.5847, 0.2939, 0.8067], ["Tb", 0.0005, 0.4525, 0.5663], ["O", 0.8948, 0.004, 0.8933], ["N", 0.1437, 0.641, 0.461], ["O", 0.7853, 0.7943, 0.6018], ["Tb", 0.6624, 0.1802, 0.757], ["Tb", 0.0233, 0.1141, 0.5648], ["O", 0.7777, 0.9394, 0.968], ["Tb", 0.873, 0.1689, 0.8522], ["O", 0.9516, 0.5611, 0.6235], ["Tb", 0.0273, 0.4819, 0.9186], ["Tb", 0.0842, 0.9837, 0.6886], ["Tb", 0.8231, 0.971, 0.6378], ["Tb", 0.144, 0.9578, 0.8044], ["O", 0.5579, 0.4845, 0.882], ["Tb", 0.247, 0.9958, 0.4802], ["O", 0.7597, 0.6617, 0.6877], ["O", 0.1293, 0.8964, 0.8819], ["O", 0.0403, 0.0706, 0.4755], ["Tb", 0.0797, 0.0556, 0.9156], ["N", 0.6684, 0.418, 0.6493], ["O", 0.5644, 0.0309, 0.7894], ["O", 0.0606, 0.3553, 0.7874], ["Tb", 0.1922, 0.2664, 0.648], ["O", 0.1109, 0.1187, 0.9892], ["Tb", 0.7495, 0.4962, 0.5007], ["O", 0.3783, 0.3846, 0.4507], ["O", 0.3172, 0.1085, 0.8058], ["O", 0.4306, 0.8172, 0.7356], ["O", 0.1372, 0.8617, 0.7408], ["O", 0.7871, 0.4551, 0.9549], ["O", 0.378, 0.3854, 0.6173], ["O", 0.9172, 0.1038, 0.6841], ["O", 0.2963, 0.3054, 0.7102], ["O", 0.7906, 0.2949, 0.4741], ["Tb", 0.4678, 0.4049, 0.6857], ["Tb", 0.5616, 0.8096, 0.5974], ["Tb", 0.9623, 0.7487, 0.7501], ["O", 0.3105, 0.4631, 0.7979], ["Tb", 0.3407, 0.1279, 0.7334], ["O", 0.5, 0.325, 0.9558], ["Tb", 0.2648, 0.7358, 0.7117], ["O", 0.8464, 0.586, 0.7709], ["Tb", 0.1898, 0.7093, 0.5293], ["O", 0.0389, 0.9754, 0.6159], ["O", 0.2278, 0.1645, 0.5847], ["O", 0.7998, 0.3076, 0.7227], ["O", 0.5483, 0.5328, 0.4742], ["O", 0.4749, 0.7832, 0.9506], ["O", 0.6128, 0.6002, 0.5559], ["O", 0.0538, 0.3426, 0.6928], ["O", 0.3834, 0.7341, 0.5603], ["Tb", 0.9322, 0.4785, 0.8166], ["O", 0.5552, 0.5112, 0.7383], ["O", 0.3483, 0.6434, 0.887], ["Tb", 0.7428, 0.4954, 0.7204], ["O", 0.2649, 0.075, 0.667], ["O", 0.7384, 0.6989, 0.4817], ["O", 0.1768, 0.4376, 0.8745], ["O", 0.0763, 0.2882, 0.5296], ["Tb", 0.5201, 0.7156, 0.5067], ["O", 0.3757, 0.2772, 0.8724], ["Tb", 0.6967, 0.9643, 0.9078], ["O", 0.6247, 0.8706, 0.5327], ["Tb", 0.9977, 0.2861, 0.4706], ["O", 0.0075, 0.736, 0.5534], ["N", 0.0056, 0.6846, 0.9439], ["O", 0.4552, 0.0111, 0.4825], ["Tb", 0.5708, 0.6832, 0.8864], ["N", 0.8772, 0.8828, 0.4604], ["O", 0.8449, 0.1421, 0.7889], ["Tb", 0.6822, 0.3531, 0.9074], ["O", 0.5026, 0.253, 0.5489], ["O", 0.2859, 0.8162, 0.8237], ["O", 0.0155, 0.6091, 0.8573], ["O", 0.543, 0.6778, 0.82], ["O", 0.08, 0.1538, 0.8577], ["O", 0.9433, 0.8393, 0.6839], ["Tb", 0.2657, 0.9589, 0.6028], ["O", 0.3228, 0.7914, 0.4731], ["Tb", 0.2131, 0.6175, 0.8309], ["Tb", 0.4728, 0.8558, 0.8015], ["Tb", 0.8356, 0.8408, 0.5337], ["O", 0.9943, 0.2876, 0.9519], ["O", 0.7425, 0.7824, 0.8868], ["O", 0.4701, 0.9968, 0.5902], ["Tb", 0.508, 0.4799, 0.8045], ["O", 0.2936, 0.5477, 0.6885], ["O", 0.6217, 0.6264, 0.9833], ["O", 0.7893, 0.4354, 0.5636], ["Tb", 0.3207, 0.8439, 0.8987], ["O", 0.1302, 0.0974, 0.7481], ["O", 0.2025, 0.5176, 0.5634], ["O", 0.2621, 0.981, 0.9488], ["O", 0.7179, 0.1426, 0.6246], ["N", 0.2158, 0.7811, 0.6426], ["O", 0.124, 0.6256, 0.7622], ["Tb", 0.2941, 0.3079, 0.5467], ["O", 0.6359, 0.1235, 0.4556], ["O", 0.9747, 0.8471, 0.8092], ["O", 0.1928, 0.9311, 0.5381], ["O", 0.6259, 0.9181, 0.6595], ["O", 0.6789, 0.1593, 0.8839], ["O", 0.2609, 0.2052, 0.48], ["Tb", 0.543, 0.0971, 0.6479], ["Tb", 0.3272, 0.6083, 0.6188], ["Tb", 0.581, 0.4059, 0.5858], ["O", 0.4957, 0.9246, 0.8739], ["Tb", 0.5853, 0.7506, 0.6969], ["O", 0.8582, 0.371, 0.87], ["Tb", 0.9728, 0.2168, 0.7421], ["Tb", 0.8413, 0.2814, 0.6517], ["Tb", 0.4959, 0.1404, 0.8432], ["Tb", 0.3585, 0.4407, 0.9095], ["Tb", 0.7555, 0.5946, 0.621]]}, "structure_after_r2scan": {"lattice_angstrom": [[10.99, 0.0, 0.0], [0.0, 10.99, 0.0], [0.0, 0.0, 31.837]], "sites_fractional": [["Si", 0.9777, 0.984, 0.4332], ["Si", 0.2879, 0.2706, 0.436], ["Si", 0.0224, 0.5428, 0.4462], ["Si", 0.2399, 0.7253, 0.431], ["Si", 0.5223, 0.0307, 0.4357], ["Si", 0.7291, 0.23, 0.4311], ["Si", 0.4819, 0.4835, 0.4294], ["Si", 0.7904, 0.7733, 0.4359], ["Ge", 0.1227, 0.3762, 0.3952], ["Si", 0.3829, 0.1297, 0.3887], ["Ge", 0.1261, 0.8743, 0.3904], ["Si", 0.3772, 0.624, 0.3866], ["Ge", 0.6247, 0.3733, 0.3879], ["Si", 0.8741, 0.1238, 0.3884], ["Ge", 0.6252, 0.8711, 0.3943], ["Si", 0.889, 0.6282, 0.3913], ["Si", 0.0007, 0.2509, 0.3473], ["Ge", 0.2523, 0.0025, 0.3463], ["Si", 0.0026, 0.7508, 0.3458], ["Ge", 0.2473, 0.4974, 0.3462], ["Si", 0.5011, 0.2511, 0.3442], ["Ge", 0.7468, 0.9974, 0.3462], ["Si", 0.502, 0.7516, 0.3463], ["Ge", 0.757, 0.5052, 0.347], ["Si", 0.1236, 0.1264, 0.3021], ["Si", 0.3764, 0.3736, 0.3021], ["Si", 0.1236, 0.6264, 0.3021], ["Si", 0.3764, 0.8736, 0.3021], ["Si", 0.6236, 0.1264, 0.3021], ["Si", 0.8764, 0.3736, 0.3021], ["Si", 0.6236, 0.6264, 0.3021], ["Si", 0.8764, 0.8736, 0.3021], ["Si", 0.9986, 0.0014, 0.2599], ["Si", 0.2514, 0.2486, 0.2599], ["Si", 0.9986, 0.5014, 0.2599], ["Si", 0.2514, 0.7486, 0.2599], ["Si", 0.4986, 0.0014, 0.2599], ["Si", 0.7514, 0.2486, 0.2599], ["Si", 0.4986, 0.5014, 0.2599], ["Si", 0.7514, 0.7486, 0.2599], ["Ge", 0.1236, 0.3736, 0.2167], ["Si", 0.3764, 0.1264, 0.2167], ["Ge", 0.1236, 0.8736, 0.2167], ["Si", 0.3764, 0.6264, 0.2167], ["Ge", 0.6236, 0.3736, 0.2167], ["Si", 0.8764, 0.1264, 0.2167], ["Ge", 0.6236, 0.8736, 0.2167], ["Si", 0.8764, 0.6264, 0.2167], ["Si", 0.9986, 0.2486, 0.1726], ["Ge", 0.2514, 0.0014, 0.1726], ["Si", 0.9986, 0.7486, 0.1726], ["Ge", 0.2514, 0.5014, 0.1726], ["Si", 0.4986, 0.2486, 0.1726], ["Ge", 0.7514, 0.0014, 0.1726], ["Si", 0.4986, 0.7486, 0.1726], ["Ge", 0.7514, 0.5014, 0.1726], ["Si", 0.1236, 0.1264, 0.1295], ["Si", 0.3764, 0.3736, 0.1295], ["Si", 0.1236, 0.6264, 0.1295], ["Si", 0.3764, 0.8736, 0.1295], ["Si", 0.6236, 0.1264, 0.1295], ["Si", 0.8764, 0.3736, 0.1295], ["Si", 0.6236, 0.6264, 0.1295], ["Si", 0.8764, 0.8736, 0.1295], ["Si", 0.9999, 0.9985, 0.0858], ["Si", 0.2534, 0.2495, 0.0866], ["Si", 0.9935, 0.5002, 0.0881], ["Si", 0.2534, 0.7498, 0.0858], ["Si", 0.4943, 0.002, 0.0869], ["Si", 0.7518, 0.2535, 0.0882], ["Si", 0.4975, 0.5012, 0.0855], ["Si", 0.7513, 0.7502, 0.0868], ["Ge", 0.1204, 0.3742, 0.0461], ["Si", 0.3845, 0.1354, 0.0411], ["Ge", 0.1176, 0.8614, 0.0402], ["Si", 0.3788, 0.629, 0.0404], ["Ge", 0.6272, 0.3746, 0.0434], ["Si", 0.8816, 0.1382, 0.0456], ["Ge", 0.6138, 0.8685, 0.0449], ["Si", 0.8825, 0.6324, 0.0432], ["Si", 0.0222, 0.2353, 0.9986], ["Ge", 0.2401, 0.0129, 0.0033], ["Si", 0.037, 0.695, 0.995], ["Ge", 0.2018, 0.5433, 0.0073], ["Si", 0.5318, 0.2363, 0.9961], ["Ge", 0.7348, 0.0196, 0.0103], ["Si", 0.5241, 0.7289, 0.9942], ["Ge", 0.7412, 0.5205, 0.9999], ["Tb", 0.9409, 0.7882, 0.8827], ["N", 0.9553, 0.4781, 0.4871], ["O", 0.8278, 0.0376, 0.5424], ["N", 0.5489, 0.1838, 0.6998], ["O", 0.2096, 0.4726, 0.9567], ["N", 0.5041, 0.6082, 0.6294], ["Tb", 0.014, 0.7473, 0.6226], ["Tb", 0.2005, 0.4471, 0.7391], ["O", 0.6288, 0.1284, 0.9815], ["Tb", 0.2128, 0.2763, 0.8328], ["Tb", 0.6094, 0.0711, 0.5514], ["O", 0.9374, 0.2628, 0.6117], ["O", 0.5784, 0.2838, 0.8037], ["Tb", 0.983, 0.4314, 0.5728], ["O", 0.8912, 0.9981, 0.8943], ["N", 0.1409, 0.6341, 0.4559], ["O", 0.7904, 0.7951, 0.6019], ["Tb", 0.6692, 0.1713, 0.7573], ["Tb", 0.994, 0.1112, 0.5749], ["O", 0.7919, 0.9376, 0.9687], ["Tb", 0.872, 0.1616, 0.8529], ["O", 0.9438, 0.559, 0.6253], ["Tb", 0.0225, 0.478, 0.9214], ["Tb", 0.0677, 0.9788, 0.6905], ["Tb", 0.7813, 0.9052, 0.6587], ["Tb", 0.1418, 0.9545, 0.8139], ["O", 0.562, 0.4727, 0.8799], ["Tb", 0.2507, 0.9934, 0.4834], ["O", 0.733, 0.6723, 0.6813], ["O", 0.1294, 0.8924, 0.8843], ["O", 0.0559, 0.0655, 0.4664], ["Tb", 0.0743, 0.0519, 0.9191], ["N", 0.6662, 0.4059, 0.6443], ["O", 0.5364, 0.0328, 0.7825], ["O", 0.0657, 0.3544, 0.7874], ["Tb", 0.2131, 0.243, 0.6601], ["O", 0.1141, 0.1189, 0.9897], ["Tb", 0.7459, 0.5026, 0.499], ["O", 0.3802, 0.3838, 0.4449], ["O", 0.3032, 0.1001, 0.8077], ["O", 0.4209, 0.8077, 0.7358], ["O", 0.1286, 0.8749, 0.7469], ["O", 0.7946, 0.4597, 0.9522], ["O", 0.3531, 0.3645, 0.6249], ["O", 0.8861, 0.0741, 0.6897], ["O", 0.323, 0.2943, 0.7179], ["O", 0.7857, 0.2956, 0.472], ["Tb", 0.4872, 0.3781, 0.6859], ["Tb", 0.541, 0.7835, 0.5932], ["Tb", 0.967, 0.7454, 0.7579], ["O", 0.3173, 0.4622, 0.8012], ["Tb", 0.3553, 0.1085, 0.7396], ["O", 0.5011, 0.3175, 0.9549], ["Tb", 0.2476, 0.7424, 0.7148], ["O", 0.8537, 0.5759, 0.7688], ["Tb", 0.1858, 0.6932, 0.528], ["O", 0.0404, 0.9616, 0.6193], ["O", 0.205, 0.156, 0.5937], ["O", 0.7984, 0.3046, 0.7197], ["O", 0.5467, 0.5397, 0.4703], ["O", 0.4843, 0.7889, 0.9498], ["O", 0.6237, 0.6168, 0.5494], ["O", 0.0813, 0.3532, 0.6941], ["O", 0.3799, 0.717, 0.5528], ["Tb", 0.9323, 0.4701, 0.8181], ["O", 0.5751, 0.5051, 0.7348], ["O", 0.3543, 0.6378, 0.8893], ["Tb", 0.7656, 0.4986, 0.714], ["O", 0.2964, 0.0476, 0.6698], ["O", 0.7375, 0.705, 0.4776], ["O", 0.1751, 0.4332, 0.8755], ["O", 0.0612, 0.2694, 0.5354], ["Tb", 0.5162, 0.7301, 0.5003], ["O", 0.3745, 0.2693, 0.873], ["Tb", 0.6923, 0.9619, 0.9112], ["O", 0.6239, 0.8715, 0.5338], ["Tb", 0.9931, 0.2728, 0.4751], ["O", 0.0033, 0.7311, 0.5522], ["N", 0.0085, 0.68, 0.9442], ["O", 0.4582, 0.9984, 0.4795], ["Tb", 0.5721, 0.6718, 0.8892], ["N", 0.8834, 0.8814, 0.4541], ["O", 0.8534, 0.1463, 0.788], ["Tb", 0.6819, 0.3432, 0.9096], ["O", 0.491, 0.2585, 0.5538], ["O", 0.2856, 0.8105, 0.8264], ["O", 0.0124, 0.6043, 0.8577], ["O", 0.5478, 0.6714, 0.821], ["O", 0.0795, 0.1407, 0.858], ["O", 0.9451, 0.8147, 0.6891], ["Tb", 0.2509, 0.9475, 0.6033], ["O", 0.3157, 0.7915, 0.4691], ["Tb", 0.2142, 0.6124, 0.8352], ["Tb", 0.4703, 0.8459, 0.8021], ["Tb", 0.8302, 0.8424, 0.5324], ["O", 0.9909, 0.2784, 0.9515], ["O", 0.7374, 0.7815, 0.8881], ["O", 0.452, 0.9787, 0.5881], ["Tb", 0.5157, 0.4746, 0.8042], ["O", 0.3231, 0.5594, 0.6961], ["O", 0.6215, 0.6228, 0.9794], ["O", 0.7817, 0.4432, 0.5611], ["Tb", 0.3246, 0.8421, 0.9012], ["O", 0.1417, 0.1182, 0.7337], ["O", 0.1961, 0.4988, 0.5646], ["O", 0.2623, 0.9799, 0.9496], ["O", 0.6826, 0.076, 0.6182], ["N", 0.2138, 0.7645, 0.6421], ["O", 0.1323, 0.6274, 0.764], ["Tb", 0.2837, 0.2978, 0.5557], ["O", 0.6314, 0.1273, 0.4473], ["O", 0.9702, 0.8452, 0.8151], ["O", 0.1906, 0.9133, 0.5377], ["O", 0.5813, 0.865, 0.6609], ["O", 0.6768, 0.1513, 0.8814], ["O", 0.2571, 0.2114, 0.4814], ["Tb", 0.5043, 0.0447, 0.6522], ["Tb", 0.3062, 0.5803, 0.6235], ["Tb", 0.5608, 0.4281, 0.5854], ["O", 0.4924, 0.9276, 0.8715], ["Tb", 0.5355, 0.6845, 0.6942], ["O", 0.8544, 0.3612, 0.8696], ["Tb", 0.9765, 0.2275, 0.7393], ["Tb", 0.7756, 0.2319, 0.6529], ["Tb", 0.4925, 0.1329, 0.8438], ["Tb", 0.3589, 0.4327, 0.9112], ["Tb", 0.7521, 0.5914, 0.6154]]}, "definitions": "The barrier for holes is the channel's valence edge less the insulator's, and that for electrons is the insulator's conduction edge less the channel's. By our own rule, the glass's valence edge passes over one filled level for every 20 anions, which in oxides usually puts it 0.2 to 0.7 eV under the highest, and with nitrogen can put it further. Its conduction edge passes over up to as many empty levels that are spread over fewer than ten atoms.", "run_times": ["r²SCAN and HSE06 on the channel's crystal in our DFT code (8 atoms): 120 s on 16 vCPUs (Intel Xeon).", "melt, quench and vibrations of the glass with PET-MAD, 6 runs (97 atoms): 5,318 to 5,458 s each on 4 vCPUs (AMD EPYC).", "r²SCAN relaxation of the glass in our DFT code, 6 runs (97 atoms): 115 to 506 s each on 16 vCPUs (AMD EPYC, Intel Xeon).", "levels of the glass in our DFT code, once with HSE06 and twice with dielectric-dependent PBE0, 6 runs (97 atoms): 297 to 489 s each on 16 vCPUs (AMD EPYC, Intel Xeon).", "melt and quench of the insulator on the channel with PET-MAD, 10 runs (215 atoms): 557 to 1,071 s each on 16 vCPUs (AMD EPYC, Intel Xeon).", "r²SCAN relaxation of the stack in our DFT code, 10 runs (215 atoms): 243 to 434 s each on 16 vCPUs (AMD EPYC, Intel Xeon)."]}